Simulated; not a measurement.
{"formula": "Cs5I4F", "space_group": "I4", "property": "electric field gradients and quadrupole couplings", "method": {"name": "r²SCAN+rVV10", "program": "dft", "known_error": "In our tests on 74 crystals, 83 quadrupole couplings of various elements lay typically 10% from the measured ones, and within 25% four times in five, though small ones can be far off."}, "notes": ["The gradients are for atoms at rest. Vzz is the tensor's principal value of largest size. A coupling is the size of eQVzz/h, for the isotope's tabulated quadrupole moment Q (Stone, IAEA, INDC(NDS)-0833, 2021). A site's number counts its element's sites in the structure's order.", "Spin–orbit coupling is left out, which can move the gradients at and beside I. In our tests it moved some heavy elements' by next to nothing, and Bi's in Bi₂Se₃ by over half.", "The remaining notes are on the crystal's structure and ground state.", "The gap of a halide in r²SCAN+rVV10 is typically 25 to 35% too narrow, by our tests.", "With spin–orbit coupling a gap in r²SCAN+rVV10 is usually too narrow, so it needn't be nearer the real one than the gap without."], "values": {"sites": {"Cs1": {"Vzz_1e21_V_per_m2": 2.06, "asymmetry": 0.0, "isotope": "133Cs", "quadrupole_coupling_size_MHz": 0.171, "highest_NQR_line_MHz": 0.037}, "Cs2": {"Vzz_1e21_V_per_m2": -1.68, "asymmetry": 0.33, "isotope": "133Cs", "quadrupole_coupling_size_MHz": 0.139, "highest_NQR_line_MHz": 0.03}, "I": {"Vzz_1e21_V_per_m2": -3.28, "asymmetry": 0.48, "Vzz_axis": "at right angles to c", "isotope": "127I", "quadrupole_coupling_size_MHz": 54.5, "highest_NQR_line_MHz": 15.7}, "F": {"Vzz_1e21_V_per_m2": -0.47, "asymmetry": 0.0}}}, "structure": {"cell": {"a": 11.448, "c": 7.559}, "sites": [["Cs", "2a", 0, 0, 0], ["Cs", "8c", 0.0892, 0.2534, 0.4191], ["I", "8c", 0.0811, 0.3066, 0.9151], ["F", "2a", 0, 0, 0.3747]], "relaxed_in": "r²SCAN+rVV10", "starting_structure": "a calculated one from the Alexandria database"}, "ground_state": {"method": "r²SCAN+rVV10", "program": "dft", "energy_above_hull_meV_per_atom": 83, "magnetic_order": "none"}, "notes_on_the_results": {"notes": ["By Löwdin's projections, I's p orbital along the axis of Vzz holds 1.80 electrons, and the two across it 1.79 each on average. These counts move charge from anions to cations, so they compare only between sites with like neighbours, and to about 0.03 electron. In our tests an imbalance of under 0.2 electron followed the gradient poorly."]}, "run_times": {"this_property": ["r²SCAN+rVV10 single point with electric field gradients (10 atoms, 96 k-points): 54 s on 4 vCPUs (Intel Xeon).", "r²SCAN+rVV10 single point (10 atoms, 96 k-points): 1.7 min on 4 vCPUs (Intel Xeon).", "Together these used 10 vCPU-minutes."]}}